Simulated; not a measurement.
{"formula": "Fe15Co", "space_group": "Pm-3m", "property": "core-level shift in X-ray photoemission", "of": {"line": "Fe 2p", "reference": "LaFePO, in space group 129"}, "method": {"name": "r²SCAN without spin–orbit coupling, with a core electron lifted to the Fermi level on one atom in a supercell of 32 atoms, and the valence electrons relaxed (ΔSCF). Our own script subtracts the reference crystal's result", "program": "VASP 6.6.1", "known_error": "Our only tests on magnets were ten lines of Fe, Co, Ni, NiO, Co₃Sn₂S₂, CuBi₂O₄ and VN (to which r²SCAN gives moments), of which divalent Cu's lay 1.5 eV below the measured one, and the others from 0.7 below to 0.4 above, while in ionic oxides without moments most lines were about 1 eV too high."}, "notes": ["The sites of Fe are numbered as the structure lists them, and a value without a site is the mean over its atoms.", "A positive shift is a higher binding energy than the reference's. The initial-state part is from the level's depth in the ground state, and the screening part is positive where the hole is screened less well than in the reference. Satellites, vibrations and surfaces are left out.", "The level's depth is from the crystal's own cell, and the screening part from two runs of the supercell with the same settings, with the hole and without. There the hole's atom is a species of its own, and the others may have softer PAW files.", "The reference was calculated at its structure as relaxed in r²SCAN.", "The remaining notes are on the crystal's structure and ground state.", "r²SCAN puts the magnetic metals Cr, Fe and Co too low in energy beside many of their compounds, so one that has been made can seem unstable, most of all where that element is among its competing phases.", "r²SCAN can give a metal moments that are too large, or that the real one lacks, and can choose the wrong order."], "values": {"binding_energy_from_the_fermi_level_eV": 706.93, "binding_energy_shift_eV": 0.13, "initial_state_part_eV": -0.09, "screening_part_eV": 0.22, "binding_energy_from_the_fermi_level_by_site_eV": {"Fe1": 706.94, "Fe2": 706.81, "Fe3": 706.92, "Fe4": 706.97}, "binding_energy_shift_by_site_eV": {"Fe1": 0.14, "Fe2": 0.01, "Fe3": 0.12, "Fe4": 0.17}, "initial_state_part_by_site_eV": {"Fe1": -0.06, "Fe2": -0.21, "Fe3": -0.09, "Fe4": -0.06}, "screening_part_by_site_eV": {"Fe1": 0.2, "Fe2": 0.22, "Fe3": 0.21, "Fe4": 0.23}, "counted_from": "the Fermi level", "reference_counted_from": "the Fermi level"}, "structure": {"cell": {"a": 5.709}, "sites": [["Fe", "1a", 0, 0, 0], ["Fe", "3c", 0, 0.5, 0.5], ["Fe", "3d", 0.5, 0, 0], ["Fe", "8g", 0.252, 0.252, 0.252], ["Co", "1b", 0.5, 0.5, 0.5]], "relaxed_in": "r²SCAN", "starting_structure": "a calculated one from the Materials Project"}, "ground_state": {"method": "r²SCAN", "program": "our DFT code", "energy_above_hull_meV_per_atom": 3, "magnetic_order": "ferromagnetic"}, "notes_on_the_results": {"notes": ["The spins were started in the crystal's ferromagnetic order. The reference, LaFePO, is calculated with no moments allowed, so any shift includes what the moments themselves do. The calculated moment on Fe, if it is real, would split the line into a multiplet. That is left out, since the level is averaged over both spins, so a spectrum's tallest peak may lie elsewhere. The hole changes its atom's valence moment from 2.8 to 1.9 μB at Fe1, from 2.7 to 1.9 μB at Fe2, from 2.8 to 1.9 μB at Fe3 and from 2.8 to 1.9 μB at Fe4. A real line then has satellites, and this is the energy of its best screened part."]}, "run_times": {"this_property": ["VASP, r²SCAN ground state with its core levels, 2 runs: 13 min (8 atoms, 648 k-points) and 14 min (16 atoms, 500 k-points, spin-polarised) on 16 vCPUs (AMD EPYC).", "VASP, r²SCAN ΔSCF core-level binding energy from a ground state and a core-hole run, 5 runs: from 9.6 min (32 atoms, 4×4×4 k-mesh, spin-polarised) to 51 min (64 atoms, 3×3×3 k-mesh) on 16 vCPUs, summing to 2.0 h.", "Together these used 39 vCPU-hours.", "Its runs, timed or not, include those on its reference."]}}